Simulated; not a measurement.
{"formula": "Y4MgRh2Cu", "space_group": "P4/mmm", "property": "optical response and colour of a metal", "method": {"name": "r²SCAN", "program": "dft", "known_error": "In our tests on 21 metals, its reflectance near 633 nm missed the measured one by 4 percentage points in the median, but by 19 to 28 in copper, TiN and AuAl₂, and in an earlier test by 38 in VN."}, "notes": ["The spectrum is that of independent particles, without local fields or spin–orbit coupling. The free electrons' damping isn't calculated, but taken as 0.1 eV. The transitions between bands are smeared by 0.1 eV, and their lifetimes, which would smooth peaks and dips, are left out.", "A reflectance is a flat surface's at normal incidence, and the colour is that of its mirror reflection in daylight. They and ε are means over polarisations. The film is free-standing and has that mean ε, and the sunlight is AM1.5G. The sphere is far smaller than the wavelength, and a value for a range is a mean over photon energy. The dip is the lowest clear local minimum from 390 to 750 nm, and its place is only rough.", "The lowest plasmon is taken as the first energy at which ε₁ rises through zero with an ε₂ under 2, or under 5 if that zero is sharp. The strongest peak of energy loss can lie far higher. Over 8 eV ε₁ often grazes zero, so the plasmon can be many eV wide, and another zero could have counted. Its energy hasn't been tested against measurement."], "structure": {"cell": {"a": 4.94, "c": 7.05}, "sites": [["Y", "4i", 0, 0.5, 0.2612], ["Mg", "1a", 0, 0, 0], ["Rh", "1b", 0, 0, 0.5], ["Rh", "1c", 0.5, 0.5, 0], ["Cu", "1d", 0.5, 0.5, 0.5]], "relaxed_in": "r²SCAN", "starting_structure": "a calculated one from the Open Quantum Materials Database"}, "values": {"unscreened_plasma_energy_of_free_electrons_eV": 4.5, "least_unscreened_plasma_energy_over_polarisations_eV": 4.45, "polarisation_of_plasmon_and_onset": "none, as they are those of the mean ε", "lowest_plasmon_eV": 11.71, "interband_onset_eV": null, "reflectance_percent": {"450 nm": 40, "550 nm": 36, "633 nm": 38, "650 nm": 40}, "permittivity_at_633_nm": {"ε1": 0.14, "ε2": 8.0}, "dip_in_reflectance": {"wavelength_nm": 570, "reflectance_percent": 36}, "interband_ε2": {"0.5 eV": 75, "0.75 eV": 34, "1 eV": 21, "1.25 eV": 11, "1.5 eV": 10, "2 eV": 7.9, "3 eV": 9.4, "5 eV": 9.0}, "colour_CIELAB": {"L*": 68, "a*": 0, "b*": -4, "C*": 4}, "sunlight_absorbed_by_an_opaque_piece_percent": 44, "daylight_through_a_10_nm_film_percent": 42, "width_of_hyperbolic_range_eV": 0.0, "absorption_of_a_small_sphere_in_water_um2_per_um3": {"400 to 700 nm": 21, "700 to 1350 nm": 9.7}, "mean_interband_ε2_from_800_to_2500_nm": 25}, "ground_state": {"method": "r²SCAN", "program": "dft", "energy_above_hull_meV_per_atom": 88, "magnetic_order": "none"}, "notes_on_the_results": {"notes": ["The free electrons' plasma energy is 4.50 eV (4.5 across c and 4.4 along c). The mean ε₁ first rises through zero at 1.95 eV, but with an ε₂ of 8.0 that is too damped to count as a plasmon. The lowest zero that is sharp, or has little loss, is the plasmon at 11.71 eV.", "Up to 8 eV, the mean ε₂ of the transitions between bands has a local peak of 12 at 2.5 eV. It is already over 1 at 0.3 eV, the lowest energy that is looked at, so no onset is given. A clear window, in which it stays under 1 just above the plasmon, is looked for only where the plasmon lies under 5 eV.", "At 633 nm, depending on the polarisation, it reflects 39% across c and 36% along c, a contrast of 3 points.", "Between 0.5 and 5 eV, a small sphere of it in water absorbs with its most prominent peak at 1.82 eV, where its cross-section for each volume is 24 μm² per μm³ and ε is −2.0 + 7.4i for the polarisation that absorbs most. By 5 eV that cross-section has risen further, to 57. The sphere's plasmon needs ε₁ near −3.5 and a small ε₂.", "From 4.00 eV to 4.08 eV, ε₁ is negative for one polarisation and positive for another, and that is the widest of several such stretches. But to count as hyperbolic it has to be larger in size than ε₂ in both, and no such range is 0.05 eV wide. Within that stretch it comes nearest at 4.04 eV, where ε is 2.2 + 9.7i across c and −0.17 + 9.7i along c."]}, "run_times": {"this_property": ["r²SCAN single point with independent-particle optics (8 atoms, 384 k-points, 192-point k-mesh for the optics, 135 bands, k·p interpolation between the k-points): 74 s on 4 vCPUs (Intel Xeon)."]}}